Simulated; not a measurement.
{"formula": "CuAlP2S6", "space_group": "R3", "property": "piezoelectric response", "method": {"name": "r²SCAN+rVV10, from the Berry phases and stresses of strained cells, the Born charges and the vibrations at Γ, at 0 K, with the response to a field in r²SCAN", "program": "dft", "known_error": "In our tests of r²SCAN on three crystals like wurtzite, d₃₃ was 2 to 20% from the measured one, and a soft crystal's coefficients, or those whose electrons' and atoms' parts largely cancel, can be much further off."}, "notes": ["The coefficients are the independent ones of one domain, in Voigt's notation, with x along a and y in the plane of a and b. e is for a held strain, and d for a free crystal. Both change sign in the inverted crystal.", "The remaining notes are on the crystal's structure and ground state.", "r²SCAN+rVV10 puts Cu's and Ag's filled d levels too high, so such a compound's gap is typically 0.6 to 1.1 eV too narrow, and can close."], "structure": {"cell": {"a": 5.952, "c": 19.341}, "sites": [["Cu", "3a", 0, 0, 0], ["Al", "3a", 0, 0, 0.4106], ["P", "3a", 0, 0, 0.6802], ["P", "3a", 0, 0, 0.793], ["S", "9b", 0.0055, 0.3501, 0.1514], ["S", "9b", 0.0191, 0.6426, 0.9856]], "relaxed_in": "r²SCAN+rVV10", "starting_structure": "a calculated one, made by putting other elements into a structure from the Materials Project or the Crystallography Open Database and relaxing it with the learned potential PET-OMat"}, "values": {"largest_longitudinal_e_C_per_m2": 0.19, "largest_longitudinal_d_pC_per_N": 4.0, "largest_shear_d_pC_per_N": 7.8, "size_of_hydrostatic_d_pC_per_N": 2.2, "largest_longitudinal_g_mV_m_per_N": 66.4, "largest_thickness_coupling_k2_percent": 0.7, "largest_shear_thickness_coupling_k2_percent": 0.8, "largest_clamped_film_e31f_C_per_m2": 0.24, "largest_harvesting_figure_GPa": 0.62, "e_C_per_m2": {"e11": 0.17, "e14": -0.01, "e15": 0.06, "e22": -0.08, "e31": -0.06, "e33": 0.1}, "d_pC_per_N": {"d11": 1.5, "d14": -1.2, "d15": 7.0, "d22": -0.8, "d31": -0.4, "d33": 2.9}, "elastic_constants_GPa": {"C11": 145, "C12": 41.0, "C13": 4.3, "C33": 36.1, "C44": 7.3, "C14": -0.9, "C15": 2.1}}, "ground_state": {"method": "r²SCAN+rVV10", "program": "dft", "energy_above_hull_meV_per_atom": 3, "magnetic_order": "none"}, "notes_on_the_results": {"notes": ["The longitudinal e is largest in size along (x, y, z) = (−0.61, 0.78, 0.10), at +0.19 C/m². Of that, −0.01 comes from the electrons with the atoms held, and +0.20 from the atoms' shifts, to which the vibration at 575 cm⁻¹ (60% P and 39% S, by kinetic energy) gives +0.18.", "A plate's most nearly longitudinal thickness vibration has a coupling k² of up to 0.7%, with the plate's normal along c. Along it, the static permittivity with the cell held is 4.9, and the stiffness against stretching is 36 GPa. A shear thickness vibration's k² is up to 0.8%, with the normal along (x, y, z) = (0.44, 0.40, 0.80). Its motion is along (x, y, z) = (0.32, −0.57, 0.76), with an e of 0.11 C/m² in size and a stiffness at zero field of 25.2 GPa. The static permittivity along that normal is 7.1.", "In a film that its substrate holds in the plane, the transverse coefficient e₃₁,f, which is the charge on its faces for a stretch in the plane, is up to 0.24 C/m² in size, with the film's normal along (x, y, z) = (0.94, 0.15, 0.30). With that normal, e₃₁,f is −0.24 C/m² for a stretch along (x, y, z) = (−0.17, 0.98, 0.06), against −0.04 for one across that. Of the −0.24, −0.01 comes from the electrons with the atoms held, and −0.23 from the atoms' shifts, to which the vibration at 575 cm⁻¹ (60% P and 39% S, by kinetic energy) gives −0.20. The harvesting figure e₃₁,f²/ε is up to 0.62 GPa, with the normal along (x, y, z) = (−0.53, 0.67, 0.52), where e₃₁,f is 0.23 C/m² in size and the film's relative permittivity is 9.4.", "In size, the largest longitudinal d is 4.0 pC/N, along (x, y, z) = (0.78, 0.13, 0.62). The largest voltage coefficient g of a plate with electrodes on its faces, which is d over the free crystal's permittivity, both along its normal, is 66.4 mV m/N, along c. The largest shear coefficient of any cut is 7.8 pC/N in size, with the field along (x, y, z) = (0.77, 0.63, 0.00), and the shear in a plane that contains the field. The hydrostatic coefficient, which is the polarisation that an equal pressure on all sides gives, is 2.2 pC/N in size. For a field along the polar axis, in whichever sense gives the larger result, the least of the three principal strain coefficients is −0.4 pC/N. That is no further from zero than its error of 0.8 pC/N, so its sign isn't settled."]}, "run_times": {"this_property": ["r²SCAN+rVV10 finite-difference Γ-point phonons with their ground state (10 atoms, 81 k-points): 3.0 min on 4 vCPUs (Intel Xeon 6975P-C).", "r²SCAN DFPT permittivity and Born charges with their ground state (10 atoms, 81 k-points, further k-points of its own for the field's response): 29 s on 4 vCPUs (Intel Xeon 6975P-C).", "r²SCAN+rVV10 single point with Berry-phase polarisation, 5 runs (10 atoms, 5×5×5 k-mesh): 33 s to 1.8 min each on 4 vCPUs, summing to 5.6 min.", "Together these used 36 vCPU-minutes."]}}